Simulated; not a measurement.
{"material": "amorphous Si₅₂Sr₃₁Ti₁₁B₆ oxide", "family": "silicate glasses and oxynitrides", "design": {"base": "Si", "second": "B", "second_percent": 6, "third": "Ti", "third_percent": 11, "fourth": "Sr", "fourth_percent": 31, "nitrogen": 0}, "nominal_atomic_percent": {"B": 2.26, "O": 62.41, "Si": 19.55, "Sr": 11.65, "Ti": 4.14}, "method": "One cell of this glass, which learned potentials quenched from the melt and DFT then relaxed. One cell's values scatter about the glass's. Springs kept the hot anions from pairing. So fast a quench leaves more disorder than a real glass has, and the composition may really crystallise or unmix. VASP then calculated the cells in r²SCAN+rVV10 at one k-point, without spin. A cell counts as relaxed if no force is over 0.15 eV/Å. A learned potential proposes how the ions follow a strain or a field, and directions in which it slides are pinned. That can leave one cell's modulus a fifth too high. The moduli are Voigt's averages, an upper bound. Neighbours are counted within 1.32 times the cation's usual distance to its three nearest anions, and their means are over the cations. The mean bond length averages each kind of bond's median. The formation energy is from the elements' crystals and molecules, whose runs had their own cutoff and k-meshes, with no correction. The electrons' responses are plain r²SCAN's. The spectrum is of independent electrons on a finer mesh, with the empty bands raised by HSE06's shift. Tauc's line is fitted where α is 30,000 to 100,000 per cm, and no gap is given where it ends well below the cells' lowest transitions. The index is at 633 nm, from ε∞ in a finite field, with that spectrum's dispersion.", "check_against_measurements": {"summary": "Against measurements on dense films and bulk glasses of oxides and oxynitrides, this method's mean error, and its root-mean-square error in a change, were: density 1% low and 5% (45 cases); Young's modulus 18% low and 21% (29 cases); index 1% high and 3% (34 cases); dielectric constant κ 3% low and 37% (76 cases); Tauc gap 13% low and 23% (31 cases, and 1 with no value). Over amorphous materials of all sorts, they were 1% high and 2% for 50 bond lengths, and 1% high and 13% for 53 coordination numbers. No formation energy or thermal conductivity was compared.", "properties": {"density": {"bar": "met", "least_change_taken_as_resolved": "12%"}, "Young's modulus": {"bar": "missed, with an error in a change of 21% (23% among films), against a bar of 11% and 64% for predicting no change", "least_change_taken_as_resolved": "26%"}, "refractive index": {"bar": "missed, with an error in a change of 4.1% among films, against a bar of 3.5% and 19% for predicting no change", "least_change_taken_as_resolved": "7%"}, "dielectric constant κ": {"bar": "missed, with an error in a change of 37% (45% among films), against a bar of 15% and 90% for predicting no change", "least_change_taken_as_resolved": "57%"}, "Tauc gap": {"bar": "missed, with an error in a change of 23%, against a bar of 9% and 39% for predicting no change", "least_change_taken_as_resolved": "26%"}, "mean bond length": {"bar": "missed, with an error in a change of 2.7% among films, against a bar of 2% and 22% for predicting no change", "least_change_taken_as_resolved": "4%"}, "mean coordination number": {"bar": "missed, with an error in a change of 13% (15% among films), against a bar of 10% and 69% for predicting no change", "least_change_taken_as_resolved": "17%"}}}, "atoms_in_the_cell": {"B": 2, "O": 63, "Si": 20, "Sr": 12, "Ti": 4}, "density_g_per_cm3": 3.22, "youngs_modulus_gpa": 77.828, "mean_coordination": 5.132, "mean_bond_length_angstrom": 2.087, "formation_energy_ev_per_atom": -3.142, "static_dielectric_constant": 7.451, "refractive_index": 1.648, "tauc_gap_ev": 4.999, "bulk_modulus_gpa": 51.353, "shear_modulus_gpa": 31.196, "electronic_dielectric_constant": 2.661, "hse06_gap_between_levels_at_gamma_ev": 4.734, "failures": [], "structure_from_the_learned_potential": {"cubic_cell_side_angstrom": 11.354, "positions_angstrom": {"B": [[6.996, 5.808, 1.054], [7.867, 3.161, 9.051]], "O": [[0.212, 7.848, 8.453], [3.596, 5.708, 7.343], [2.981, 5.834, 0.603], [9.228, 3.395, 9.177], [10.819, 10.864, 2.912], [5.775, 5.26, 1.454], [0.355, 3.563, 8.536], [8.438, 10.294, 8.489], [5.128, 3.099, 10.88], [7.901, 4.273, 4.998], [6.995, 9.22, 6.35], [0.469, 0.055, 0.665], [9.215, 0.456, 10.467], [2.847, 11.272, 10.759], [7.477, 2.128, 0.383], [2.961, 7.327, 4.17], [9.179, 8.741, 10.694], [4.781, 5.508, 10.131], [0.628, 1.995, 2.535], [6.49, 2.27, 6.11], [4.91, 0.486, 3.907], [5.483, 4.617, 5.84], [10.164, 5.732, 8.332], [5.163, 1.513, 1.576], [4.409, 7.932, 10.333], [8.353, 0.44, 6.489], [10.531, 4.194, 4.178], [0.558, 9.511, 4.862], [4.556, 9.808, 5.554], [0.941, 5.281, 2.102], [8.241, 5.334, 1.06], [7.447, 1.999, 8.466], [0.878, 1.241, 9.599], [2.58, 0.096, 5.133], [4.392, 7.878, 1.806], [3.221, 3.139, 6.416], [6.696, 7.011, 0.349], [2.524, 3.292, 9.936], [3.38, 9.789, 3.159], [10.385, 8.299, 3.054], [9.352, 9.866, 4.982], [10.821, 10.198, 7.4], [0.583, 10.024, 9.904], [9.839, 3.592, 6.694], [6.03, 2.927, 3.681], [5.801, 0.102, 7.332], [7.091, 4.186, 9.5], [0.239, 3.289, 11.239], [0.61, 6.779, 11.224], [5.586, 0.637, 10.465], [1.794, 7.865, 1.935], [9.361, 8.0, 7.172], [1.878, 9.865, 7.577], [7.678, 10.846, 0.786], [9.569, 6.04, 5.838], [0.635, 6.615, 6.401], [6.441, 9.377, 10.062], [4.882, 8.979, 7.934], [9.64, 1.376, 1.565], [0.331, 1.026, 6.234], [6.596, 7.111, 8.657], [4.928, 3.596, 8.268], [3.428, 2.62, 3.241]], "Si": [[0.508, 9.417, 8.388], [10.54, 9.611, 3.94], [4.185, 4.284, 6.914], [5.441, 4.16, 9.699], [7.069, 1.146, 7.08], [5.888, 1.798, 0.137], [10.262, 4.138, 8.156], [1.537, 6.403, 1.112], [0.984, 2.884, 9.914], [11.134, 0.793, 1.98], [5.614, 9.903, 6.805], [3.833, 10.749, 4.408], [8.505, 0.853, 0.509], [1.284, 11.343, 10.609], [9.507, 4.502, 5.339], [3.176, 8.157, 2.843], [6.462, 3.516, 5.11], [10.638, 6.939, 7.213], [5.615, 8.225, 9.27], [4.845, 1.942, 3.135]], "Sr": [[2.332, 5.86, 9.478], [10.043, 1.005, 8.221], [1.528, 2.593, 4.798], [8.511, 6.528, 10.168], [3.826, 1.34, 8.881], [2.867, 7.775, 6.45], [4.879, 10.125, 0.498], [10.143, 3.937, 1.727], [11.017, 8.888, 0.789], [7.225, 6.752, 6.404], [0.373, 6.59, 4.061], [2.497, 3.369, 1.196]], "Ti": [[8.826, 9.774, 6.772], [8.149, 10.08, 10.305], [4.822, 6.563, 0.463], [1.042, 10.825, 6.079]]}}, "structure_relaxed_by_dft": {"cubic_cell_side_angstrom": 11.348, "positions_angstrom": {"B": [[6.99, 5.803, 1.047], [7.86, 3.159, 9.054]], "O": [[0.225, 7.841, 8.446], [3.589, 5.72, 7.341], [2.959, 5.843, 0.589], [9.224, 3.393, 9.19], [10.837, 10.852, 2.919], [5.764, 5.26, 1.458], [0.35, 3.53, 8.513], [8.423, 10.304, 8.489], [5.135, 3.095, 10.869], [7.887, 4.279, 5.007], [6.993, 9.213, 6.345], [0.479, 0.054, 0.665], [9.236, 0.457, 10.462], [2.865, 11.272, 10.767], [7.491, 2.131, 0.367], [2.968, 7.301, 4.161], [9.18, 8.746, 10.677], [4.757, 5.503, 10.131], [0.646, 1.998, 2.53], [6.489, 2.269, 6.119], [4.895, 0.488, 3.907], [5.466, 4.614, 5.84], [10.174, 5.724, 8.334], [5.18, 1.506, 1.577], [4.4, 7.928, 10.329], [8.36, 0.435, 6.49], [10.522, 4.188, 4.183], [0.567, 9.485, 4.865], [4.539, 9.809, 5.56], [0.936, 5.272, 2.098], [8.241, 5.327, 1.062], [7.448, 1.989, 8.475], [0.898, 1.231, 9.586], [2.558, 0.099, 5.134], [4.384, 7.871, 1.801], [3.2, 3.14, 6.41], [6.685, 6.998, 0.327], [2.537, 3.301, 9.922], [3.364, 9.783, 3.163], [10.37, 8.284, 3.049], [9.359, 9.863, 4.987], [10.811, 10.198, 7.412], [0.61, 10.005, 9.909], [9.808, 3.584, 6.702], [6.027, 2.923, 3.682], [5.801, 0.096, 7.333], [7.08, 4.191, 9.487], [0.236, 3.278, 11.214], [0.577, 6.784, 11.221], [5.605, 0.632, 10.458], [1.783, 7.864, 1.933], [9.356, 8.0, 7.181], [1.882, 9.874, 7.573], [7.689, 10.843, 0.791], [9.565, 6.034, 5.853], [0.638, 6.611, 6.394], [6.437, 9.371, 10.056], [4.879, 8.965, 7.933], [9.65, 1.37, 1.572], [0.272, 1.02, 6.187], [6.598, 7.095, 8.655], [4.914, 3.599, 8.258], [3.424, 2.627, 3.227]], "Si": [[0.516, 9.414, 8.386], [10.544, 9.594, 3.94], [4.165, 4.287, 6.908], [5.429, 4.162, 9.687], [7.072, 1.143, 7.085], [5.9, 1.799, 0.137], [10.255, 4.128, 8.159], [1.515, 6.405, 1.108], [1.0, 2.878, 9.894], [11.145, 0.788, 1.985], [5.608, 9.891, 6.803], [3.817, 10.747, 4.411], [8.52, 0.855, 0.507], [1.298, 11.333, 10.607], [9.492, 4.494, 5.344], [3.166, 8.153, 2.84], [6.448, 3.512, 5.116], [10.63, 6.932, 7.208], [5.616, 8.211, 9.267], [4.842, 1.941, 3.13]], "Sr": [[2.328, 5.905, 9.467], [10.044, 1.018, 8.215], [1.515, 2.605, 4.785], [8.533, 6.528, 10.167], [3.85, 1.331, 8.881], [2.844, 7.777, 6.436], [4.884, 10.12, 0.499], [10.145, 3.929, 1.721], [11.002, 8.9, 0.794], [7.212, 6.744, 6.383], [0.365, 6.572, 4.056], [2.484, 3.382, 1.194]], "Ti": [[8.826, 9.775, 6.768], [8.143, 10.082, 10.296], [4.81, 6.552, 0.46], [1.023, 10.827, 6.072]]}}, "run_times": ["melt and quench on the learned potential PET-MAD-S 1.6 (with VASP's single points, to correct its pressure), 6 runs (99 to 101 atoms): 6,779 to 7,489 s each on 4 vCPUs (AMD EPYC).", "r²SCAN+rVV10 relaxation in VASP, 6 runs (99 to 101 atoms): 276 to 4,016 s each on 16 vCPUs (AMD EPYC, Intel Xeon).", "r²SCAN response to a field in VASP, 4 runs (99 to 101 atoms): 1,989 to 2,327 s each on 16 vCPUs (AMD EPYC).", "r²SCAN+rVV10 force constants in VASP, 4 runs (99 to 101 atoms): 578 to 1,022 s each on 16 vCPUs (AMD EPYC, Intel Xeon).", "r²SCAN+rVV10 elastic constants in VASP, 6 runs (99 to 101 atoms): 850 to 1,526 s each on 16 vCPUs (AMD EPYC, Intel Xeon).", "HSE06 levels in VASP, 4 runs (99 to 101 atoms): 165 to 245 s each on 16 vCPUs (AMD EPYC, Intel Xeon).", "r²SCAN optical spectrum in VASP, 4 runs (99 to 101 atoms): 731 to 1,074 s each on 16 vCPUs (AMD EPYC).", "r²SCAN response to a field in VASP (again, by damped steps, as the Born charges had missed their sum rule), 2 runs (99 to 101 atoms): 2,259 to 2,869 s each on 16 vCPUs (AMD EPYC)."]}